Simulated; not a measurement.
{"material": "amorphous Ge₃₀Sb₁₅Se₃₇Te₁₈", "nominal_atomic_percent": {"Ge": 30.0, "Sb": 15.0, "Se": 37.0, "Te": 18.0}, "how_its_cells_were_made": "A learned potential (a NEP) cooled 6 melts of about 100 atoms (starting temperature 1200 K) at 0.7 K/ps, under 0.3 GPa, and another, PET-MAD, annealed them. VASP, in r²SCAN+rVV10 without spin, then relaxed each glass's atoms and volume at 0 K. The melts were cooled under a load, which was chosen to bring six trial glasses near their measured densities. So fast a quench leaves more disorder than a real glass has, and the composition may really crystallise or unmix.", "cells": 6, "density": {"method": "The volume that VASP's r²SCAN+rVV10 gave after the learned potential's quench.", "known_error": "It was about 4% under the measured density in 32 chalcogenide glasses and films.", "g_per_cm3": 5.09}, "thermal_conductivity": {"method": "Calculated by the harmonic theory of Allen and Feldman, in r²SCAN+rVV10 without spin, by our plane-wave PAW DFT code. That relaxed each cell's atoms again at its volume, to 0.003 eV/Å, and found its force constants by perturbation theory, at 300 eV and Γ. They were interpolated to 4×4×4 wavevectors, with the long-ranged forces of the Born charges. Those forces are left out in cell 5, and the levels there are smeared by 0.05 eV. A mode's diffusivity sums its couplings to the others by the heat flux, and we gave that sum's delta function a Gaussian's standard deviation of 0.34 to 0.37 meV, which is four spacings of the lower half of the modes. The modes have Bose–Einstein statistics, and the structure is frozen at every temperature. Anharmonicity, the long free paths of sound waves, any electrons' heat and a film's interfaces are left out.", "known_error": "It usually reads low, and it failed its check on changes. For about 35 chalcogenide glasses and films at room temperature, it gave a median of about 0.75 of the measured value, and 0.6 to 1.15 for eight in ten. Most bulk selenides read about 0.7, as did Ge₂Sb₂Te₅, the best-measured film, while one laboratory's films and two Te-rich glasses mostly read high. It followed the changes among bulk Ge–Ga–Se glasses, but among like tellurides it did worse than assuming none. Other temperatures are unchecked, and many such glasses soften or crystallise below 600 K.", "numerical_tests": "In tests on about ten chalcogenide cells, another k-point moved the value at 300 K by up to 4%, and the recommended 500 eV by about 1% at most. Leaving out the Born charges' forces lowered it by 2 to 6%. VASP's force constants, with our own sum, gave 7% more in one cell. Twice the atoms moved GeSe₂'s by −1 ± 3%.", "cautions": ["Some of these results are doubtful; see the notes after them."], "at_300_k_w_per_m_k": 0.162, "its_standard_error_over_the_cells": 0.005, "by_cell_at_300_k_w_per_m_k": {"1": 0.16, "2": 0.146, "3": 0.174, "4": 0.161, "5": 0.176, "6": 0.155}, "thermal_diffusivity_at_300_k_mm2_per_s": 0.122, "by_temperature_w_per_m_k": {"100 K": 0.148, "150 K": 0.156, "200 K": 0.16, "250 K": 0.161, "300 K": 0.162, "400 K": 0.163, "500 K": 0.163, "600 K": 0.164}, "notes_on_the_results": {"cautions": ["In cell 1, some interpolated modes away from Γ are imaginary, and are left out.", "Cell 5: Its response to a field was very uneven, or off by over 10% by the program's estimate, so it was run again without the field."]}}, "minimum_thermal_conductivity": {"method": "Cahill and Pohl's formula, for comparison, with the speeds of sound from Voigt's averages of VASP's r²SCAN+rVV10 elastic constants. For those a learned potential proposed how the ions follow a strain.", "known_error": "It reads high. For about 35 chalcogenides, the value at 300 K was a median 1.3 times the measured one, and 1.1 to 2.1 for eight in ten. Such cells' Young's moduli average about 14% under the measured ones, so the speeds are probably a little low.", "longitudinal_and_transverse_speeds_km_per_s": [2.42, 1.33], "at_300_k_w_per_m_k": 0.29, "at_high_temperature_w_per_m_k": 0.29}, "thermodynamics": {"method": "Our harmonic sums over the same r²SCAN+rVV10 modes of our DFT code, at constant volume.", "known_error": "They weren't checked against measurements. They leave out anharmonicity, expansion, the glass transition and the configurational entropy.", "heat_capacity_j_per_g_k": {"100 K": 0.202, "150 K": 0.234, "200 K": 0.248, "250 K": 0.256, "300 K": 0.26, "400 K": 0.264, "500 K": 0.267, "600 K": 0.268}, "vibrational_entropy_at_300_k_j_per_k_and_mole_of_atoms": 43.7, "zero_point_energy_mev_per_atom": 23.3}, "vibrations": {"method": "Our sums over the same harmonic r²SCAN+rVV10 modes and Allen–Feldman diffusivities of our DFT code, with the cells pooled. A participation ratio is 1 where all atoms share a mode's energy equally.", "known_error": "They weren't checked against measurements. In four cells of various glasses, VASP's wavenumbers agreed within about 5 cm⁻¹ (root mean square). So small a cell describes the lowest band poorly, and overstates a localised mode's participation ratio.", "columns": ["per cent of the modes", "their mean diffusivity in mm²/s", "per cent of the conductivity at 300 K", "their mean participation ratio at Γ", "per cent of the infrared intensity at Γ, by the Born charges of cells 1, 2, 3, 4 and 6"], "by_wavenumber_per_cm": {"0 to 20": [2.3, 0.507, 10.0, 0.37, 0.6], "20 to 40": [8.8, 0.309, 23.1, 0.46, 2.2], "40 to 60": [12.3, 0.216, 22.5, 0.46, 4.2], "60 to 80": [12.7, 0.16, 17.2, 0.47, 6.3], "80 to 100": [10.9, 0.117, 10.7, 0.41, 6.8], "100 to 120": [7.8, 0.077, 5.0, 0.3, 7.5], "120 to 140": [5.9, 0.054, 2.6, 0.19, 10.4], "140 to 160": [6.0, 0.046, 2.3, 0.19, 10.0], "160 to 180": [7.2, 0.044, 2.5, 0.18, 10.6], "180 to 200": [6.4, 0.036, 1.8, 0.16, 11.0], "200 to 220": [6.2, 0.024, 1.1, 0.12, 8.4], "220 to 240": [3.9, 0.016, 0.5, 0.08, 5.5], "240 to 260": [3.3, 0.012, 0.3, 0.07, 6.0], "260 to 280": [3.6, 0.01, 0.3, 0.08, 6.2], "280 to 300": [1.8, 0.005, 0.1, 0.04, 2.8], "300 to 320": [0.8, 0.006, 0.0, 0.04, 1.4], "320 to 340": [0.1, 0.001, 0.0, 0.02, 0.1]}}, "dielectric_response": {"method": "Perturbation theory in r²SCAN+rVV10 by our DFT code, on one shifted k-point, with the ions' part from the harmonic modes at Γ. One soft mode can dominate that part in a cell, so these are medians over cells 1, 2, 3, 4 and 6.", "known_error": "These weren't checked against measurements, and defect levels in a quenched cell's gap can inflate them. In 99 chalcogenide cells the electronic constant was a median 6% above that of a method in VASP, and the static one 9%. In cells 1, 3, 4 and 6, the program warned that the k-points may be too few for this response.", "electronic_dielectric_constant": 13.1, "static_dielectric_constant": 27.4, "mean_born_charges_e": {"Ge": 2.18, "Sb": 2.75, "Se": -2.01, "Te": -1.73}}, "run_times": ["r²SCAN+rVV10 relaxation, perturbation theory with a field and Allen–Feldman sums in our DFT code, 6 runs (97 to 103 atoms): 1,042 to 2,980 s each on 16 vCPUs (AMD EPYC).", "r²SCAN+rVV10 relaxation, perturbation theory and Allen–Feldman sums in our DFT code (97 atoms): 819 s on 16 vCPUs (AMD EPYC)."]}